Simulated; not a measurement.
{"formula": "Ag3P11", "space_group": "Cm", "property": "point defect", "of": {"defect": "O on P's site", "site": ["P", "2a", 0.8104, 0, 0.0399]}, "method": {"name": "r²SCAN supercell at one k-point, searched from several starting structures in PBEsol, corrected for its size, and set against HSE06's band edges", "program": "VASP 6.6.1, with our DFT code for the band edges and the permittivity, and pydefect 0.10.1 for the correction"}, "notes": ["O₂ is taken as no richer than at 1000 K and 1 bar, and all else is at 0 K.", "Only the nearest neighbours are listed, so longer bonds may be left out."], "values": {"host_band_gap_eV": 1.45, "stable_charges": [1, -1], "transition_levels": [{"charges": "+1/-1", "above_valence_band_eV": 0.76, "below_conduction_band_eV": 0.69}], "formation_energy_with_fermi_level_at_valence_band_top_eV": {"+1": 1.03, "0": 1.94, "-1": 2.54}, "formation_energy_with_fermi_level_in_mid_gap_eV": 1.75, "growth_for_these_energies": {"favours_the_defect": "most", "chemical_potentials_from_elements_at_0_K_eV": {"O": -2.94, "P": -0.08}, "in_equilibrium_with": ["elemental Ag", "solid P₂O₅ from the Materials Project"]}}, "structure": {"cell": {"a": 13.049, "b": 7.587, "c": 6.637, "beta": 118.92}, "sites": [["Ag", "2a", 0, 0, 0], ["Ag", "2a", 0.2921, 0, 0.0269], ["Ag", "2a", 0.589, 0, 0.7982], ["P", "2a", 0.0832, 0, 0.7245], ["P", "2a", 0.4917, 0, 0.0485], ["P", "2a", 0.8104, 0, 0.0399], ["P", "4b", 0.0209, 0.2443, 0.5272], ["P", "4b", 0.0802, 0.2713, 0.2622], ["P", "4b", 0.2627, 0.3507, 0.498], ["P", "4b", 0.3333, 0.2775, 0.2676]], "relaxed_in": "r²SCAN", "starting_structure": "a measured one from the Crystallography Open Database"}, "ground_state": {"method": "r²SCAN", "program": "our DFT code", "energy_above_hull_meV_per_atom": 0, "magnetic_order": "none"}, "notes_on_the_results": {"notes": ["Charges from +1 to −1 were calculated, in a supercell of 56 atoms whose images lie 10.1 Å apart. There, at one mean-value k-point, away from Γ, VASP relaxed 13 defect structures with PBEsol, and then, with r²SCAN, the best at each charge that the defect held. A relaxation stops, often at its first step in the second functional, once it is predicted to gain under 4 meV more in the first or 8 meV in the second, and that gain is counted. One that runs out of steps may have up to 50 meV left. The size correction (after Kumagai and Oba) uses a static permittivity of 10.5 to 11.4 by axis. Of three sites it is on the one that is lowest at a charge of +1, by 0.60 and 1.41 eV in PBEsol. Its other charges were started only there, and on another site its levels may differ. Of the seven sites that P has, only three were calculated.", "Aligned by the mean electrostatic potential, HSE06's valence-band top lies 0.31 eV below r²SCAN's, and its conduction-band bottom 0.16 eV above r²SCAN's, whose gap is 0.98 eV with the supercell's settings. Unless it is said below, a deep level stays put while those edges move, so its depth changes by that edge's shift.", "The level (+1/−1) takes more than one electron at once (negative U), and there the charge 0 lies 0.15 eV higher.", "At a charge of +1, it has 2 P at 1.67 Å, where P had 2 P at 2.19 Å and 2 Ag at 2.54 to 2.61 Å (of which 2 Ag are now 3.40 to 3.57 Å away), and lies 0.6 Å off the site, and 2 Ag atoms have moved 0.6 to 0.8 Å away from the defect's site. At a charge of −1, it has 1 P at 1.53 Å and 1 Ag at 2.42 Å, where P had 2 P at 2.19 Å and 2 Ag at 2.54 to 2.61 Å (of which 1 Ag is now 3.98 Å away and 1 P is now 2.73 Å away), and lies 1.0 Å off the site, and one Ag atom has moved 0.7 Å away from the defect's site.", "The following capture's numbers are only for information, and aren't settled, since its level may in truth be shallow. At a charge of 0 the defect can capture an electron from the conduction-band bottom, which frees 0.84 eV. The atoms then move, by 4.1 amu^½ Å in mass-weighted distance, and give 0.45 eV to phonons, so the emission peaks at 0.39 eV. By the forces that set off that motion, the phonons' mean energy is 35 meV, and so the Huang–Rhys factor is 13. That makes the band 0.30 eV wide at half its height in the cold, and 0.39 eV at 300 K. The two states' parabolas cross 0.08 eV up, which is the classical barrier to capture without light. Any error in HSE06's gap passes into these energies. This capture is at the level (0/−1), 0.61 eV above the valence-band top and 0.84 eV below the conduction-band bottom. That isn't among the levels above, since the state at a charge of 0 misses being stable by 0.15 eV where it comes nearest. In that state, with one unpaired electron and 67% of the atoms' spin on one P and one O, it has 1 P at 1.56 Å and 1 Ag at 2.56 Å, where P had 2 P at 2.19 Å and 2 Ag at 2.54 to 2.61 Å (of which 1 Ag is now 3.74 Å away and 1 P is now 2.40 Å away), and lies 0.6 Å off the site, and one Ag atom has moved 0.8 Å away from the defect's site.", "The remaining notes are on the crystal's structure and ground state.", "At its size, the gap in r²SCAN is typically 20 to 40% too narrow, by our tests, and can be under half the real one."], "on_the_method": {"known_error": "Twenty donors' levels were 0.15 eV from measured ones on average, but the seven deeper than 0.1 eV were 0.4 off and the worst 1.4; formation energies were 0.5 eV off for Schottky and Frenkel pairs, nearly all in halides, and a like calculation of neutral oxygen vacancies was 0.8 eV off."}}, "run_times": {"this_property": ["Our DFT code, r²SCAN single point (14 atoms, 30 k-points): 5 s on 4 vCPUs (AMD EPYC).", "Our DFT code, HSE06 single point with band energies (14 atoms, 48 k-points, bands at 2 k-points): 5.2 min on 16 vCPUs (Intel Xeon).", "Our DFT code, r²SCAN single point with band energies (14 atoms, 75 k-points, bands at 4 k-points): 10 s on 4 vCPUs (AMD EPYC).", "Our DFT code, r²SCAN DFPT Γ-point phonons, permittivity and Born charges with their ground state (14 atoms, 75 k-points, further k-points of its own for the field's response): 99 s on 16 vCPUs (AMD EPYC).", "pydefect, finite-size charge corrections, 14 runs: 2 to 3 s each on 4 vCPUs, summing to 35 s.", "Its runs, timed or not, include those on the perfect crystal, and any on an element, but not those behind its hull of competing phases."]}}